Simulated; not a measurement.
{"formula": "K2PO3F", "space_group": "Pnma", "property": "lattice thermal conductivity", "of": {"temperature_K": 600}, "method": {"name": "the phonons' Boltzmann equation with three-phonon, four-phonon and isotope scattering, and wave-like tunnelling between branches, on forces from r²SCAN", "program": "The DFT code, phono3py 4.13 and FourPhonon 1.3, with our own scripts for the force constants", "known_error": "In our tests near 300 K, some in PBEsol, crystals that were too anharmonic for this method or had imaginary modes came out at 0.3 to 4 times the measured value."}, "notes": ["The crystal is taken as perfectly ordered, and any mixing of its elements on one kind of site, as in a solid solution, would usually lower the conductivity, and greatly if their masses differ widely.", "An element's sites are numbered in the order in which the structure lists them.", "Wavevectors q are in the reciprocal axes of the conventional cell.", "The remaining notes are on the crystal's structure and ground state.", "The gap in r²SCAN is typically 20 to 30% too narrow, by our tests."], "caution": "Some of these results are doubtful; see the notes after them.", "values": {"conductivity_W_per_m_K": null}, "structure": {"cell": {"a": 7.554, "b": 5.935, "c": 10.075}, "sites": [["K", "4c", 0.0121, 0.25, 0.2196], ["K", "4c", 0.1724, 0.25, 0.5734], ["P", "4c", 0.2366, 0.25, 0.9118], ["O", "4c", 0.3205, 0.25, 0.048], ["O", "8d", 0.2381, 0.5356, 0.334], ["F", "4c", 0.0232, 0.25, 0.9443]], "relaxed_in": "r²SCAN", "starting_structure": "a calculated one from the Materials Project"}, "ground_state": {"method": "r²SCAN", "program": "dft", "energy_above_hull_meV_per_atom": 0, "magnetic_order": "none"}, "notes_on_the_results": {"notes": ["The conductivity isn't settled, since at 600 K the calculated widths of its phonons are on average 55.8% of their frequencies, counting none as over 100%, and we trust this perturbation theory only up to 8%. Without four-phonon scattering, whose calculated rates are unsure once they are so high, the mean width would be 13.5%. The fitted force constants give no imaginary phonon.", "The solution itself came to 1.17 W/(m K), as a mean over directions. That and the figures below may be far off, and count as no values. In our tests, crystals that were too anharmonic mostly came out at 0.4 to 0.9 times their measured conductivities, but CuI at 4 times. The force constants were fitted to the forces in 50 randomly displaced supercells, with Born charges found by perturbation theory with r²SCAN.", "By direction, the solution came to 0.70 W/(m K) along a, 1.46 along b and 1.36 along c.", "The heat capacity is 2.31 MJ/(m³ K). In displacements as large as classical thermal motion's, the cubic forces are 23% of the harmonic ones. The strongest bonds set that figure, which says little of a loosely held atom. Over all the modes, most of which carry little heat, the phonons' widths are on average 55.8% of their frequencies, and would be 13.5% without four-phonon scattering. Four-phonon collisions make 66% of the scattering of those that carry the heat.", "Half of the heat is carried by phonons below 115 cm⁻¹, and nine tenths below 532, in a spectrum that reaches 1230 and whose widest gap runs from 727 to 1002. Half is carried by free paths of over 0.14 nm, in modes that hold 2.3% of the heat capacity. Half is carried by phonons that are faster than 1.7 km/s, and half by those that live longer than 0.12 ps. These medians follow whichever modes still carry the heat, so more scattering can raise them. Those figures are of the mean over directions. In the worst one, half of the heat is carried by modes that hold 2.0% of the heat capacity, and the carriers' velocities have a median component that way of 1.2 km/s, and their lifetimes a median of 0.11 ps. In the best, those are 3.2%, 0.99 km/s and 0.10 ps.", "By frequency, in steps of 100 cm⁻¹ from zero, the shares of the heat are 46, 34, 4, 3, 0, 3 and 5%, with 5% above 700. By branch, counted from the lowest at each wavevector, the first 6 carry 4, 13, 3, 19, 0 and 0%, and the other 78 together 60%.", "These are the 8 modes with the largest shares of the heat on this mesh of 175 wavevectors, each with its number of equivalent wavevectors, its frequency, speed and lifetime, and their joint share: branch 4 at q = (0, 0, 1/5), ×2, 32 cm⁻¹, 4.8 km/s, 1.3 ps, 15.5%; branch 2 at q = (1/5, 0, 0), ×2, 22 cm⁻¹, 2.4 km/s, 1.4 ps, 6.1%; branch 2 at q = (0, 0, 1/5), ×2, 16 cm⁻¹, 2.4 km/s, 0.76 ps, 2.2%; branch 4 at q = (1/5, 0, 0), ×2, 41 cm⁻¹, 4.3 km/s, 0.14 ps, 1.9%; branch 2 at q = (0, 1/7, 1/5), ×4, 26 cm⁻¹, 2.2 km/s, 0.34 ps, 1.9%; branch 8 at q = (0, 0, 2/5), ×2, 63 cm⁻¹, 4.3 km/s, 0.17 ps, 1.4%; branch 72 at q = (1/5, 0, 1/5), ×4, 706 cm⁻¹, 4.5 km/s, 0.10 ps, 1.2%; branch 1 at q = (0, 0, 1/5), ×2, 13 cm⁻¹, 1.7 km/s, 0.76 ps, 1.1%. The modes nearest Γ also stand for the longer waves that the mesh misses, so their shares, and those of the lowest frequencies, depend on the mesh. The four-phonon rates are sampled at random, so the lifetime and share of a mode that is scattered mostly that way can be far off.", "It would be 28% higher without four-phonon scattering, the same with one isotope of each element, and the same by relaxation times. Tunnelling between modes gives 97% of it, or 1.1 W/(m K), which is left out of the shares of the heat above. In grains of 100 nm, whose walls scatter every phonon, it is 1.17 W/(m K), or 100% as much. That includes 1.1 W/(m K) of tunnelling, which was calculated again with the walls' scattering added to the modes' widths. Of the heat in those grains, tunnelling aside, half is carried below 118 cm⁻¹ and nine tenths below 533, and the lowest three branches carry 20%. With tunnelling, the conductivity within such a grain is 0.70 W/(m K) along a, 1.46 along b and 1.35 along c. Tunnelling isn't calculated again for the mean values without four-phonon scattering and with one isotope of each element, but is held at 1.1 W/(m K).", "By the fitted force constants, the lowest optical mode at Γ is 34 cm⁻¹, with 47% of its kinetic energy on F, 26% on K (16% on K1 and 10% on K2) and 23% on O (23% on O2); and the lowest mode of the waves that double the cell, at q = (1/2, 0, 0), is 25 cm⁻¹, with 47% of its kinetic energy on O (26% on O2 and 20% on O1), 33% on K (19% on K1 and 14% on K2) and 13% on F. Under 40 cm⁻¹ the fit can be off by tens of cm⁻¹, and can hide a weak instability. A mode can be low because its atoms are heavy, so these shares needn't show which atom is held most loosely.", "At 600 K its phonons are strongly damped. Heat then also shifts their frequencies, which is left out, and can change the value by a third or more. The widths and the four-phonon share may be too high, and the conductivity too low, since the crystal has stiff bonds, with phonons up to 1230 cm⁻¹, and where such bonds swing, as in a molecular ion, this method can overstate four-phonon scattering.", "In its harmonic spectrum, by frozen waves, a mode at Γ or on the zone's boundary is too soft, beside the calculation's noise, to be sure of its frequency or that it's real."]}, "run_times": {"this_property": ["Drawing of randomly displaced supercells: 3 s on 4 vCPUs (AMD EPYC).", "r²SCAN single point, 46 runs: from 6 s (140 atoms, 1 k-point) to 37 s (140 atoms, 6 k-points) on 16 vCPUs, summing to 12 min.", "r²SCAN single point, 8 runs (84 atoms, 2 k-points): 17 to 19 s each on 4 vCPUs (AMD EPYC), summing to 2.4 min.", "r²SCAN DFPT permittivity and Born charges with their ground state (28 atoms, 24 k-points, further k-points of its own for the field's response): 22 s on 16 vCPUs (AMD EPYC).", "phono3py and FourPhonon, phonon Boltzmann transport with three-phonon scattering and randomly sampled four-phonon processes, after a fit of force constants to given forces (28 atoms, 175 three-phonon q-points): 4.3 min on 16 vCPUs (AMD EPYC).", "Together these used 4.7 vCPU-hours."]}}